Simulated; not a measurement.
{"formula": "Cs2RbAlCl6", "space_group": "Fm-3m", "property": "orbital make-up of the electronic states", "method": {"name": "r²SCAN+rVV10, with Löwdin's projections of the states", "program": "our DFT code", "known_error": "In our tests on 61 crystals, our DFT code and VASP agreed within 0.05 eV on a centre and 1 point on a share nine times in ten, but another choice of orbitals often changes a share by 10 to 60% of itself, and typically moves a centre by 0.1 eV, or by 0.3 for an early metal's d and 0.7 for a metal's p."}, "notes": ["Our DFT code projects the states on free atoms' orbitals, made orthogonal by Löwdin's method, and our own script averages over energy, so counts and shares are approximate.", "A shell's centre is the mean energy of the middle 80% of its filled states, over all its element's atoms, and its marks are the means around their 10% and 90% points. Its count includes its share of the bonds, so a formally empty shell has one too.", "Energies are from the valence-band top, and states are counted down to −17 eV. A shell may have gaps between its marks, so its centre is a mean and needn't be a level. Weight in a distant band can pull a mark far out, and the centre too.", "The shares of the highest filled and the lowest empty state are means over any states that are degenerate with them. Those within 0.3 eV can differ, since a flatter band nearby can outweigh that state.", "The empty d shell of Cs isn't projected on, so the other atoms' shares take in part of that weight.", "These states are calculated without spin–orbit coupling, which would split Cs 5p and Rb 4p.", "The remaining notes are on the crystal's structure and ground state.", "The gap of a halide in r²SCAN+rVV10 is typically 25 to 35% too narrow, by our tests."], "caution": "Some of these results are doubtful; see the notes after them.", "values": {"filled_shells": {"Cs 5p": {"electrons_per_atom": 6.0, "centre_eV": -6.2, "lower_mark_eV": -6.3, "upper_mark_eV": -6.2}, "Rb 4p": {"electrons_per_atom": 6.0, "centre_eV": -8.6, "lower_mark_eV": -8.6, "upper_mark_eV": -8.3}, "Al 3p": {"electrons_per_atom": 1.6, "centre_eV": null, "lower_mark_eV": null, "upper_mark_eV": -2.7}, "Cl 3p": {"electrons_per_atom": 5.6, "centre_eV": -1.22, "lower_mark_eV": -3.1, "upper_mark_eV": -0.2}}, "shares_within_0.3_eV_of_the_valence_band_top_percent": {"Cl 3p": 99, "the rest": 1}, "shares_within_0.3_eV_of_the_conduction_band_bottom_percent": {"Cl 3p": 8, "the rest": 91}, "shares_of_the_highest_filled_state_percent": {"Cl 3p": 100}, "shares_of_the_lowest_empty_state_percent": {"Cl 3p": 6, "the rest": 94}}, "structure": {"cell": {"a": 10.733}, "sites": [["Cs", "8c", 0.25, 0.25, 0.25], ["Rb", "4a", 0, 0, 0], ["Al", "4b", 0.5, 0.5, 0.5], ["Cl", "24e", 0.2833, 0, 0]], "relaxed_in": "r²SCAN+rVV10", "starting_structure": "a calculated one from the Open Quantum Materials Database"}, "ground_state": {"method": "r²SCAN+rVV10", "program": "our DFT code", "energy_above_hull_meV_per_atom": 15, "magnetic_order": "none"}, "notes_on_the_results": {"notes": ["Part of Al 3p lies far down, among the s bands, which pull its lower mark down to −13.6 eV, and can pull its centre too, which comes out at −7.92 eV, so neither is given as a value.", "The highest energy at which Cs 5p holds most of the states is −6.11 eV, and the next band begins 1.40 eV above that. The highest energy at which Rb 4p holds most of the states is −8.56 eV, and the next band begins 2.25 eV above that.", "The rest of the states lies in shells that aren't named, such as most elements' outer s, or in no orbital, as between the atoms. At the conduction-band bottom it is so large that the named shells are a poor description. Most metals' empty p shells aren't projected on, so their neighbours' counts and shares take in part of that weight."]}, "run_times": {"this_property": ["Our DFT code, r²SCAN+rVV10 single point with density of states (10 atoms, 4×4×4 k-mesh, 9×9×9 k-mesh for the density of states): 11 s on 16 vCPUs (Intel Xeon)."]}}